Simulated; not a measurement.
{"formula": "K3As2Br9", "space_group": "P-3m1", "property": "band gap", "method": {"name": "HSE06, without phonons or spin–orbit coupling, but for the values that name the coupling", "program": "dft", "known_error": "In our tests on 150 semiconductors to which it gave 1 to 4 eV, HSE06 missed the measured gap by 0.3 eV on average, and was up to about 1 eV too narrow in ionic ones."}, "notes": ["Coordinates of k are in the reciprocal axes of the conventional cell."], "values": {"band_gap_eV": 2.41, "gap_type": "direct", "valence_top_at": "Γ", "conduction_bottom_at": "Γ", "least_direct_gap_eV": 2.41, "band_gap_with_spin_orbit_eV": 2.37}, "structure": {"cell": {"a": 7.446, "c": 9.195}, "sites": [["K", "1a", 0, 0, 0], ["K", "2d", "1/3", "2/3", 0.3152], ["As", "2d", "1/3", "2/3", 0.8081], ["Br", "3e", 0.5, 0, 0], ["Br", "6i", 0.1696, 0.8304, 0.6637]], "relaxed_in": "r²SCAN+rVV10", "starting_structure": "a calculated one, made by putting other elements into a structure from the Materials Project or the Crystallography Open Database and relaxing it with the learned potential PET-OMat"}, "ground_state": {"method": "r²SCAN+rVV10", "program": "dft", "energy_above_hull_meV_per_atom": 10, "band_gap_eV": 1.97, "magnetic_order": "none"}, "notes_on_the_results": {"notes": ["The valence bands are as high at a point near k = (0.06, 0.11, 0.03), to within 0.01 eV.", "The gap with spin–orbit coupling is HSE06's, less the 0.04 eV that the coupling takes from the gap in r²SCAN on this structure.", "The remaining notes are on the crystal's structure and ground state.", "The crystal lies 10 meV per atom above another structure of this formula, one built by analogy with a form of K₃Mo₂Br₉, in space group P6_3/m."]}, "run_times": {"this_property": ["HSE06 single point with band energies (14 atoms, 18 k-points, bands at 4 k-points): 25 s on 16 vCPUs (Intel Xeon).", "r²SCAN single point, 2 runs (14 atoms): 11 s (18 k-points) and 21 s (100 k-points) on 4 vCPUs (Intel Xeon).", "r²SCAN single point with band energies, 3 runs (14 atoms, 18 k-points): from 15 s to 21 s (both of those: bands at 15 k-points) on 4 vCPUs (Intel Xeon), summing to 57 s.", "r²SCAN+SOC single point with band energies (14 atoms, 18 k-points, with a search for the band edges over many further k-points): 11 s on 16 vCPUs (Intel Xeon).", "Together these used 16 vCPU-minutes.", "Of these, the runs added for a study of the band edges with spin–orbit coupling (methods run: r²SCAN, r²SCAN+SOC) used 8.9 vCPU-minutes.", "A calculation may also rest on runs that weren't added for it."]}}